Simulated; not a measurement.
{"formula": "LuZrSb", "space_group": "I4/mmm", "property": "Bader charges", "method": {"name": "r²SCAN, with Bader's analysis of the density", "program": "our DFT code", "known_error": "In our tests on over 100 crystals, our DFT code's and VASP's mean charges of an element differed by 0.01 e in the median, and by about 0.3 e at most, in perchlorates, where our DFT code's match a calculation with all the electrons."}, "notes": ["A Bader charge is not an oxidation state: in a salt it's usually smaller, and in an alloy it also counts how the atoms share the space.", "Our own script averages the atoms' charges, and gives any maximum of the density on a bond between two like atoms of a non-metal or metalloid to those atoms.", "Electrons between the atoms, as in an electride, count as an atom's unless the density has a maximum there.", "The values leave out spin–orbit coupling.", "The remaining notes are on the crystal's structure and ground state.", "A real form can lie above another if it is made at high pressure or temperature. DFT can also misrank two forms, as r²SCAN puts rutile above anatase, and hcp Co above bcc."], "caution": "The crystal's structure or ground state is in some doubt; see the notes after the results.", "values": {"mean_charges_e": {"Lu": 1.43, "Zr": 0.57, "Sb": -2.0}, "mean_basin_volumes_Å3": {"Lu": 17.5, "Zr": 19.9, "Sb": 35.8}}, "structure": {"cell": {"a": 4.239, "c": 16.272}, "sites": [["Lu", "4e", 0, 0, 0.1751], ["Zr", "4c", 0, 0.5, 0], ["Sb", "4e", 0, 0, 0.3636]], "relaxed_in": "r²SCAN", "starting_structure": "a calculated one from the Materials Project"}, "ground_state": {"method": "r²SCAN", "program": "our DFT code", "energy_above_hull_meV_per_atom": 12, "magnetic_order": "ferromagnetic", "kind_of_order_is_decided_in_this_method": false}, "notes_on_the_results": {"notes": ["The remaining notes are on the crystal's structure and ground state.", "The crystal lies 12 meV per atom above another structure of this formula, one from our own calculations in space group P4/nmm.", "DFT often gives a metal weak moments that the real one lacks, so this one's may not be real."]}, "run_times": {"this_property": ["Our DFT code, r²SCAN single point with Bader charges (6 atoms, 576 k-points, spin-polarised): 77 s on 4 vCPUs (AMD EPYC)."]}}